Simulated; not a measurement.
{"formula": "GdCo2CmO6", "space_group": "Pmc2_1", "property": "Mössbauer parameters", "of": {"nucleus": "155Gd"}, "method": {"name": "r²SCAN", "program": "dft", "known_error": "In our tests its isomer shifts missed 17 measured ones by 0.02 mm/s on average, of a range of 0.7."}, "notes": ["The parameters are for atoms at rest. Velocities are for the γ ray of 86.5 keV. They are calculated without the U, on the structure and in the magnetic order that r²SCAN+U gave. The coupling is eQVzz, for the ground level's tabulated quadrupole moment Q of +1270 mb (Stone, IAEA, INDC(NDS)-0833, 2021).", "The isomer shift is against a source in SmPd₃, from the density at the nucleus by a straight line that is fitted to the measured shifts of 17 sites. Thirteen of those sites are in closely related silicides, and none is in an oxide. In our tests on three metals, Vzz was 0.4 to 1.6 times the measured one.", "Spin–orbit coupling is left out, which can move the gradients at and beside Gd and Cm. In our tests it moved some heavy elements' by next to nothing, and Bi's in Bi₂Se₃ by over half.", "The gradients are those of the magnetic state, whose order, uneven filling of the orbitals or slight distortion can give a site a gradient or an asymmetry that the structure's symmetry forbids.", "The remaining notes are on the crystal's structure and ground state.", "Nearly all the compounds of Cm from which the hull is built are copies of like elements' compounds, so a missing competing phase is likelier than usual.", "In our tests on oxides, the gap in r²SCAN with a U missed measured ones by 0.5 eV on average, and was about as often too wide as too narrow.", "With spin–orbit coupling a gap in r²SCAN+U is usually too narrow, so it needn't be nearer the real one than the gap without.", "r²SCAN+U can choose the wrong magnetic order, or give one to a crystal that really has none."], "caution": "The crystal's structure or ground state is in some doubt; see the notes after the results.", "values": {"sites": {"Gd": {"isomer_shift_mm_per_s": 0.55, "quadrupole_coupling_mm_per_s": -5.63, "Vzz_1e21_V_per_m2": -12.8, "asymmetry": 0.29, "Vzz_axis": "at 55° to its shortest bond (to O)"}}}, "structure": {"cell": {"a": 7.508, "b": 5.288, "c": 5.409}, "sites": [["Gd", "2a", 0, 0.2373, 0], ["Co", "4c", 0.2475, 0.2503, 0.4457], ["Cm", "2b", 0.5, 0.2619, 0.895], ["O", "2a", 0, 0.3371, 0.4243], ["O", "2b", 0.5, 0.1703, 0.4613], ["O", "4c", 0.202, 0.0433, 0.7362], ["O", "4c", 0.2903, 0.4557, 0.1545]], "relaxed_in": "r²SCAN+U (U = 2.3 eV on Co)", "starting_structure": "a guess, made by putting other elements into another crystal's structure, with its cell estimated from like compounds, by learned potentials and a fit to DFT's volumes"}, "ground_state": {"method": "r²SCAN+U", "program": "dft", "energy_above_hull_meV_per_atom": 21, "magnetic_order": "antiferromagnetic"}, "notes_on_the_results": {"notes": ["No hyperfine field is given, since in our tests at Eu and Gd its contact part was 3 to 8 times the whole measured field.", "The remaining notes are on the crystal's structure and ground state.", "One compound that might be among its lowest competing phases, Co₃Cm₄O₁₀ (structure by analogy, space group P2_1/c, with 68 atoms in its primitive cell), went uncalculated, so the energy above the hull may be too low."]}, "run_times": {"this_property": ["r²SCAN single point (20 atoms, 54 k-points, spin-polarised): 5.3 min on 4 vCPUs (Intel Xeon).", "r²SCAN single point (20 atoms, 200 k-points, spin-polarised): 6.1 min on 16 vCPUs (Intel Xeon).", "r²SCAN single point with electric field gradients (20 atoms, 200 k-points, spin-polarised): 15 min on 16 vCPUs (Intel Xeon).", "Together these used 6.0 vCPU-hours."]}}